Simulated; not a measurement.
{"title": "V dissolved in RhSi", "series": ["Guests in RhSi, between the sites", "Guests in RhSi, on the Rh site", "Guests in RhSi, on the Si site", "V in silicides, between the sites", "V in silicides, on a metal's site", "V in silicides, on a non-metal's site"], "method": "Plane-wave PAW DFT in our DFT code, in a neutral periodic cell of the ideal crystal, of fixed size, at 0 K, with no zero-point energy or spin–orbit coupling. The learned potential PET-OMat-S 1.0 proposed starting structures, and gives none of the values. r²SCAN relaxed them with quicker settings: a 2×2×2 k-mesh, a smearing of 0.2 eV, coarser grids, larger cores for a host's late metals, and plane waves that fade out around 390 eV. r²SCAN's energies are single points at those structures, on a 6×6×5 mesh (interpolated from a coarser one) with that cutoff at 450 eV and a search for lower electronic and magnetic states, and are extrapolated from a smearing of 0.1 eV to none. PBEsol, RPBE and optB86b-vdW gave single points on the coarse mesh, with spin only where r²SCAN has moments and with those structures stretched to each one's own lattice, and take r²SCAN's correction for the mesh.", "definitions": "A solution energy is that of putting one guest atom in the crystal, and is positive where that costs energy. The guest comes from body-centred cubic V. A removed host atom goes to a reservoir at either of two limits. Each is where the host meets that pure element (face-centred cubic Rh; diamond-cubic Si) or, if that comes first, where the other element's vacancies cost nothing. Each method has its own limits, which are named as in r²SCAN. These are outer bounds, which ignore antisites, the host's other compounds and any that the guest would form. A relaxation volume is by how much the defect would swell the crystal at a fixed shape (which the bulk modulus also assumes), from the cell's pressure. The strain energy is roughly what that swelling would take off the solution energy, and hasn't been taken off. A route's highest saddle includes the making of any vacancy, and so is its activation energy in equilibrium, along its easiest direction. Routes and sites that aren't listed aren't compared, and may be lower.", "known_errors": "These solution energies haven't been checked against measurements. Interstitials' barriers in compounds haven't been checked against measurements. In compounds, activation energies were on average 51% off the measured ones, and 9 of 10 were too high. That misses our mark for the values. In tests, a final mesh 1.6 times as dense moved 9 solution energies by 0.03 eV on average (0.9% of their size, and 0.06 eV at most). Cells of twice the size moved 15 solution energies by 0.05 eV on average (1.4% of their size, and 0.19 eV at most). VASP in our DFT code's place moved 9 solution energies by 0.01 eV on average (0.3% of their size, and 0.03 eV at most).", "doubts": ["Some of these results are doubtful; see the notes after them."], "host": {"name": "RhSi", "structure": "MnP type", "space_group": "Pnma (62)", "r²SCAN lattice constants, Å": [5.545, 3.092, 6.376], "r²SCAN bulk modulus, GPa": 218, "supercell": "96 sites, at least 11.26 Å from their images", "formation energy, eV per atom": {"r²SCAN": -0.85, "PBEsol": -0.88, "RPBE": -0.79, "optB86b-vdW": -0.78}, "r²SCAN mean Bader charges, e": {"Rh": -0.81, "Si": 0.81}, "r²SCAN chemical potentials, in eV from the pure elements'": {"Rh-rich": {"Rh": 0.0, "Si": -1.69}, "Si-rich": {"Rh": -1.69, "Si": 0.0}}}, "sites": {"on the Rh site": {"solution energy, eV": {"against pure Rh": {"r²SCAN": 1.35, "PBEsol": 1.58, "RPBE": 1.42, "optB86b-vdW": 1.48}, "Rh-rich": {"r²SCAN": 1.35, "PBEsol": 1.58, "RPBE": 1.42, "optB86b-vdW": 1.48}, "Si-rich": {"r²SCAN": -0.34, "PBEsol": -0.19, "RPBE": -0.16, "optB86b-vdW": -0.09}}, "agreement": "r²SCAN, PBEsol, RPBE and optB86b-vdW put its value against pure Rh from 1.35 to 1.58 eV, a spread of 17% of r²SCAN's value.", "in r²SCAN": {"guest's nearest atoms' distances, Å": {"Si": [2.47, 2.47, 2.47, 2.51, 2.54, 2.54], "Rh": [2.81, 2.86, 2.9, 2.9, 3.06, 3.06]}, "guest's Bader charge, e": 1.02, "guest's Bader volume, Å³": 10.1, "guest's moment, μB": 1.73, "relaxation volume, Å³": 1.7, "those distances in the perfect crystal, Å": {"Si": [2.41, 2.41, 2.42, 2.47, 2.51, 2.51], "Rh": [2.84, 2.84, 3.01, 3.01, 3.09, 3.09]}, "guest's distance from the site, Å": 0.08, "largest move of a host atom, Å": 0.09, "strain energy of the fixed cell, eV": 0.0, "atoms around the guest (x y z from it, Å)": "Si -1.85 0.00 -1.63; Si -1.05 -1.51 1.65; Si -1.05 1.51 1.65; Si 0.94 0.00 2.33; Si 1.77 1.59 -0.87; Si 1.77 -1.59 -0.87; Rh 2.73 0.00 0.64; Rh -2.78 0.00 0.66; Rh -0.05 -1.52 -2.47; Rh -0.05 1.52 -2.47; Rh -0.01 -3.06 0.09; Rh -0.01 3.06 0.09"}}, "on the Si site": {"solution energy, eV": {"against pure Si": {"r²SCAN": 2.13, "PBEsol": 2.43, "RPBE": 2.04, "optB86b-vdW": 2.08}, "Rh-rich": {"r²SCAN": 0.44, "PBEsol": 0.66, "RPBE": 0.46, "optB86b-vdW": 0.51}, "Si-rich": {"r²SCAN": 2.13, "PBEsol": 2.43, "RPBE": 2.04, "optB86b-vdW": 2.08}}, "agreement": "r²SCAN, PBEsol, RPBE and optB86b-vdW put its value against pure Si from 2.04 to 2.43 eV, a spread of 18% of r²SCAN's value.", "in r²SCAN": {"guest's nearest atoms' distances, Å": {"Rh": [2.35, 2.35, 2.45, 2.5, 2.57, 2.57], "Si": [2.68, 2.68]}, "guest's Bader charge, e": 1.26, "guest's Bader volume, Å³": 9.3, "guest's moment, μB": 0.0, "relaxation volume, Å³": 3.5, "those distances in the perfect crystal, Å": {"Rh": [2.41, 2.41, 2.42, 2.47, 2.51, 2.51], "Si": [2.66, 2.66, 3.09, 3.09]}, "guest's distance from the site, Å": 0.1, "largest move of a host atom, Å": 0.06, "strain energy of the fixed cell, eV": 0.01, "atoms around the guest (x y z from it, Å)": "Rh -0.94 1.60 1.45; Rh -0.94 -1.60 1.45; Rh -0.93 0.00 -2.27; Rh 1.83 0.00 -1.70; Rh 1.82 -1.60 0.86; Rh 1.82 1.60 0.86; Si -2.01 1.58 -0.80; Si -2.01 -1.58 -0.80; Si 0.08 3.12 -0.07; Si 0.07 -3.12 -0.07"}}, "added, as an interstitial": {"solution energy, eV": {"r²SCAN": 2.98, "PBEsol": 3.35, "RPBE": 2.89, "optB86b-vdW": 2.94}, "agreement": "r²SCAN, PBEsol, RPBE and optB86b-vdW put it from 2.89 to 3.35 eV, a spread of 15% of r²SCAN's value.", "in r²SCAN": {"form": "The guest lies off the sites, 1.89 Å from the nearest.", "guest's nearest atoms' distances, Å": {"Si": [2.27, 2.27, 2.33, 2.39], "Rh": [2.42, 2.42, 2.5, 2.5, 2.6, 2.77]}, "guest's Bader charge, e": 0.92, "guest's Bader volume, Å³": 8.4, "guest's moment, μB": 0.98, "relaxation volume, Å³": 19.7, "atoms around the guest (x y z from it, Å)": "Si 0.09 1.85 -1.31; Si 0.09 -1.85 -1.31; Si 2.32 0.00 -0.26; Si -0.80 0.00 2.26; Rh 1.13 1.79 1.17; Rh 1.13 -1.79 1.17; Rh -1.67 1.75 0.62; Rh -1.67 -1.75 0.62; Rh -1.68 0.00 -1.99; Rh 1.07 0.00 -2.55; Si -3.40 0.00 -0.31", "strain energy of the fixed cell, eV": 0.2}}}, "compared": {"Rh-rich": {"lowest of these sites": {"r²SCAN": "Si site", "PBEsol": "Si site", "RPBE": "Si site", "optB86b-vdW": "Si site"}, "each route's highest saddle over the guest on its lowest site, eV": {"as an interstitial": {"r²SCAN": 3.22, "PBEsol": 3.44, "RPBE": 3.17, "optB86b-vdW": 3.31}, "by Rh vacancies": {"r²SCAN": 6.63, "PBEsol": 6.53, "RPBE": 6.15, "optB86b-vdW": 6.29}}, "lowest of these routes": {"r²SCAN": "as an interstitial", "PBEsol": "as an interstitial", "RPBE": "as an interstitial", "optB86b-vdW": "as an interstitial"}}, "Si-rich": {"lowest of these sites": {"r²SCAN": "Rh site", "PBEsol": "Rh site", "RPBE": "Rh site", "optB86b-vdW": "Rh site"}, "each route's highest saddle over the guest on its lowest site, eV": {"as an interstitial": {"r²SCAN": 4.0, "PBEsol": 4.3, "RPBE": 3.79, "optB86b-vdW": 3.91}, "by Rh vacancies": {"r²SCAN": 4.03, "PBEsol": 3.85, "RPBE": 3.61, "optB86b-vdW": 3.75}}, "lowest of these routes": {"r²SCAN": "as an interstitial", "PBEsol": "by Rh vacancies", "RPBE": "by Rh vacancies", "optB86b-vdW": "by Rh vacancies"}}}, "notes_on_the_results": {"doubts": ["The route by Rh vacancies has doubts, which its own record lists."]}, "run_times": ["r²SCAN relaxation of the perfect supercell, in our DFT code (96 atoms): 36 s on 16 vCPUs (AMD EPYC).", "r²SCAN single points at the full cutoff, on the fine mesh with a search for lower electronic states, and on the coarse mesh, in our DFT code, 10 runs (96 to 97 atoms): 23 to 65 s each on one H100.", "single points in PBEsol, RPBE, optB86b-vdW, in our DFT code, 4 runs (96 to 97 atoms): 8 to 139 s each on one H100.", "relaxations of a reference crystal or molecule in each functional, in our DFT code, 8 runs (1 to 8 atoms): 6 to 69 s each on 8 vCPUs (AMD EPYC).", "a search for single sites' forms with the learned potential PET-OMat-S 1.0, which only proposes structures, 2 runs (96 atoms): 40 to 52 s each on 4 vCPUs (AMD EPYC, Intel Xeon).", "r²SCAN relaxations of one site, in our DFT code, 2 runs (96 atoms): 160 to 208 s each on 8 vCPUs (AMD EPYC 9755).", "a search for forms and paths with the learned potential PET-OMat-S 1.0, which only proposes structures (97 atoms): 698 s on 8 vCPUs (AMD EPYC).", "a stretch of the search for the lowest path, which is many r²SCAN relaxations and elastic bands, in our DFT code (97 atoms): 608 s on one H100."]}